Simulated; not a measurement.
{"formula": "EuRh2Ge2", "space_group": "I4/mmm", "property": "magnetic ground state among collinear orders", "method": {"name": "r²SCAN", "program": "dft", "known_error": "On compounds whose moments are Eu's in our tests, it told rightly whether a magnet has a net moment or is an antiferromagnet in 40 of 65, gave a net moment to 25 of the 51 antiferromagnets, and gave moments to all 6 that have no magnetic order. Its competing phases and elements may have used one too. Put on one zero, their energies agreed within 0.13 meV per atom in nine of ten, but about one magnetic run in fifty ended in another state."}, "notes": ["The moments are spins alone, and a site's is that within a sphere whose radius is about 0.4 of its atom's shortest bond.", "The polarisation is averaged over about 0.1 eV.", "Eu's filled 4f levels lie too high, and can add states of one spin at the Fermi level, so the polarisation may be far too large.", "r²SCAN puts Eu's filled 4f levels too high, which narrows the gap of a compound of divalent Eu or closes it, and its volume can be 5% too small.", "r²SCAN can choose the wrong magnetic order in a metal."], "caution": "Some of these results are doubtful; see the notes after them.", "structure": {"cell": {"a": 4.163, "c": 10.589}, "sites": [["Eu", "2a", 0, 0, 0], ["Rh", "4d", 0, 0.5, 0.25], ["Ge", "4e", 0, 0, 0.3715]], "relaxed_in": "r²SCAN", "starting_structure": "a calculated one from the Materials Project"}, "values": {"magnetic_order": "ferromagnetic", "kind_of_order_is_decided_in_this_method": false, "net_moment_μB_per_formula_unit": 6.98, "magnetisation_T": 0.89, "site_moments_μB": {"Eu": 6.77}, "spin_polarisation_at_fermi_level_percent": 43, "list_of_orders": [{"order": "parallel spins", "energy_meV_per_magnetic_atom": 0}, {"order": "spins opposed in none of the Eu–Eu pairs at 4.16 Å and all at 6.06 Å", "energy_meV_per_magnetic_atom": 3.2}, {"order": "spins opposed in all of the Eu–Eu pairs at 4.16 Å and half at 6.06 Å", "energy_meV_per_magnetic_atom": 5.7}, {"order": "spins opposed in half of the Eu–Eu pairs at 4.16 Å and half at 6.06 Å", "energy_meV_per_magnetic_atom": 9.4}]}, "ground_state": {"method": "r²SCAN", "program": "dft", "energy_above_hull_meV_per_atom": 0}, "notes_on_the_results": {"notes": ["By their coarse meshes of k-points, the list's energies can be several meV off.", "The magnetic order is undecided, since the lowest states are too close to rank with confidence. One of them has opposed spins and no net moment, and the values are for another.", "This is the lowest state found from four collinear starts. The list's distances and energies, per Eu, are from rougher runs with fewer k-points, on the structure relaxed from parallel spins. With the full k-points, and relaxed only where that promised a gain, the best other state lies 3.8 meV per Eu higher."]}}